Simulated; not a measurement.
{"series": "A molecule breaks one of a surface atom's bonds (the etchant: HF; the proton's relay: H₂O; the atom's end groups: (OH)₂; the atom's bonds to the solid: 2; the kind of bond: an end group's)", "what_changes": "the surface and its site", "about": "These values are gathered from the members' own records, and the series may have further members that aren't given here. A pair of members is compared in the methods that have both. The methods disagree on it if two put it in opposite orders, each by more than any stated margin, and it's otherwise too close to tell if one is within that margin. Signs are counted likewise. A percentage is null where the mean size is within the margin. Agreement between methods doesn't show that they're right.", "quantities": [{"quantity": "the barrier from the lowest earlier minimum on the surface to the saddle, in eV", "methods_and_checks": ["Plane-wave PAW DFT on slabs in the DFT code, with no zero-point terms. A learned potential proposed the structures, r²SCAN+rVV10 converged them, and any other method is a single point on those. Where 17 saddles from the same search were set against experiments, mostly for small molecules on silicon and metals, r²SCAN+rVV10's energy from the gas was off by 0.38 eV on average (70% of their mean size), and too low in 16. Against seven measured activation energies of eliminations from silanes, halodisilanes and germanes in the gas, r²SCAN+rVV10 with zero-point terms was off by 0.18 eV on average (8%), and missed our mark on the changes between like reactions (0.28 eV off, or about 100% of their mean size). On those molecules ωB97M-V (7%) and CCSD(T) (5%) met our marks. The highest step of one atom's removal didn't predict the measured activation energies of eight whole etches of Si and SiO₂, and missed our mark. Three of those, all by halogens or their atoms, had a stage for which no path to a stable product was found, and the other five were off by 0.8 eV on average (about 80%). RPBE has no dispersion term, so can put a state that dispersion binds, as it does a large adsorbed molecule, far too high. The methods' agreement is therefore also counted without it. A value “on a cluster” is a hybrid's on the slab, corrected to the named method on a cluster that is cut from it, and so isn't independent of that hybrid's."], "members": [{"member": "amorphous SiO₂ with 4.1 OH per nm²; site 2; (*O)₂Si(OH)₂; bond to OH", "note": "Its own record lists a doubt.", "r²SCAN+rVV10": 0.58, "CCSD(T) on a cluster": 0.74, "HSE06-D3(BJ)": 0.77, "rev-vdW-DF2": 0.74, "RPBE": 1.05, "ωB97M-V": 0.66}, {"member": "α-quartz SiO₂(0001) with 9.7 geminal silanols per nm²; site 1; (*O)₂Si(OH)₂; bond to OH", "r²SCAN+rVV10": 0.68, "CCSD(T) on a cluster": 0.88, "HSE06-D3(BJ)": 0.81, "rev-vdW-DF2": 0.8, "RPBE": 1.14, "ωB97M-V": 0.78}], "agreement": {"margin": 0.03, "all methods but CCSD(T) on a cluster and RPBE": {"on_each_member's_sign": {"agree": 2, "disagree": 0}, "on_each_pair's_order": {"agree": 1, "disagree": 0}}, "all methods": {"on_each_member's_sign": {"agree": 2, "disagree": 0}, "on_each_pair's_order": {"agree": 1, "disagree": 0}}, "HSE06-D3(BJ) against r²SCAN+rVV10": {"on_each_member's_sign": {"agree": 2, "disagree": 0}, "on_each_pair's_order": {"agree": 1, "disagree": 0}, "mean_difference": 0.16, "mean_absolute_difference_as_percent_of_the_mean_size": 25.4, "mean_absolute_difference_in_changes_between_members_as_percent_of_their_mean_size": 60.0}, "rev-vdW-DF2 against r²SCAN+rVV10": {"on_each_member's_sign": {"agree": 2, "disagree": 0}, "on_each_pair's_order": {"agree": 1, "disagree": 0}, "mean_difference": 0.14, "mean_absolute_difference_as_percent_of_the_mean_size": 22.2, "mean_absolute_difference_in_changes_between_members_as_percent_of_their_mean_size": 40.0}, "ωB97M-V against r²SCAN+rVV10": {"on_each_member's_sign": {"agree": 2, "disagree": 0}, "on_each_pair's_order": {"agree": 1, "disagree": 0}, "mean_difference": 0.09, "mean_absolute_difference_as_percent_of_the_mean_size": 14.3, "mean_absolute_difference_in_changes_between_members_as_percent_of_their_mean_size": 20.0}, "CCSD(T) on a cluster against r²SCAN+rVV10": {"on_each_member's_sign": {"agree": 2, "disagree": 0}, "on_each_pair's_order": {"agree": 1, "disagree": 0}, "mean_difference": 0.18, "mean_absolute_difference_as_percent_of_the_mean_size": 28.6, "mean_absolute_difference_in_changes_between_members_as_percent_of_their_mean_size": 40.0}, "RPBE against r²SCAN+rVV10": {"on_each_member's_sign": {"agree": 2, "disagree": 0}, "on_each_pair's_order": {"agree": 1, "disagree": 0}, "mean_difference": 0.465, "mean_absolute_difference_as_percent_of_the_mean_size": 73.8, "mean_absolute_difference_in_changes_between_members_as_percent_of_their_mean_size": 10.0}}}, {"quantity": "the largest rise on the whole way from the reactants to the products, any desorption included, in eV", "methods_and_checks": ["Plane-wave PAW DFT on slabs in the DFT code, with no zero-point terms. A learned potential proposed the structures, r²SCAN+rVV10 converged them, and any other method is a single point on those. Where 17 saddles from the same search were set against experiments, mostly for small molecules on silicon and metals, r²SCAN+rVV10's energy from the gas was off by 0.38 eV on average (70% of their mean size), and too low in 16. Against seven measured activation energies of eliminations from silanes, halodisilanes and germanes in the gas, r²SCAN+rVV10 with zero-point terms was off by 0.18 eV on average (8%), and missed our mark on the changes between like reactions (0.28 eV off, or about 100% of their mean size). On those molecules ωB97M-V (7%) and CCSD(T) (5%) met our marks. The highest step of one atom's removal didn't predict the measured activation energies of eight whole etches of Si and SiO₂, and missed our mark. Three of those, all by halogens or their atoms, had a stage for which no path to a stable product was found, and the other five were off by 0.8 eV on average (about 80%). RPBE has no dispersion term, so can put a state that dispersion binds, as it does a large adsorbed molecule, far too high. The methods' agreement is therefore also counted without it. A value “on a cluster” is a hybrid's on the slab, corrected to the named method on a cluster that is cut from it, and so isn't independent of that hybrid's."], "members": [{"member": "amorphous SiO₂ with 4.1 OH per nm²; site 2; (*O)₂Si(OH)₂; bond to OH", "note": "Its own record lists a doubt. It includes the relay's own desorption.", "r²SCAN+rVV10": 1.18, "CCSD(T) on a cluster": 0.99, "HSE06-D3(BJ)": 1.24, "rev-vdW-DF2": 1.23, "RPBE": 1.05, "ωB97M-V": 1.04}, {"member": "α-quartz SiO₂(0001) with 9.7 geminal silanols per nm²; site 1; (*O)₂Si(OH)₂; bond to OH", "note": "It includes the relay's own desorption.", "r²SCAN+rVV10": 1.2, "CCSD(T) on a cluster": 1.04, "HSE06-D3(BJ)": 1.09, "rev-vdW-DF2": 1.06, "RPBE": 1.14, "ωB97M-V": 1.05}], "agreement": {"margin": 0.03, "all methods but CCSD(T) on a cluster and RPBE": {"on_each_member's_sign": {"agree": 2, "disagree": 0}, "on_each_pair's_order": {"agree": 0, "disagree": 0, "too_close_to_tell": 1}}, "all methods": {"on_each_member's_sign": {"agree": 2, "disagree": 0}, "on_each_pair's_order": {"agree": 0, "disagree": 1}}, "HSE06-D3(BJ) against r²SCAN+rVV10": {"on_each_member's_sign": {"agree": 2, "disagree": 0}, "on_each_pair's_order": {"agree": 0, "disagree": 0, "too_close_to_tell": 1}, "mean_difference": -0.025, "mean_absolute_difference_as_percent_of_the_mean_size": 7.1, "mean_absolute_difference_in_changes_between_members_as_percent_of_their_mean_size": null}, "rev-vdW-DF2 against r²SCAN+rVV10": {"on_each_member's_sign": {"agree": 2, "disagree": 0}, "on_each_pair's_order": {"agree": 0, "disagree": 0, "too_close_to_tell": 1}, "mean_difference": -0.045, "mean_absolute_difference_as_percent_of_the_mean_size": 8.0, "mean_absolute_difference_in_changes_between_members_as_percent_of_their_mean_size": null}, "ωB97M-V against r²SCAN+rVV10": {"on_each_member's_sign": {"agree": 2, "disagree": 0}, "on_each_pair's_order": {"agree": 0, "disagree": 0, "too_close_to_tell": 1}, "mean_difference": -0.145, "mean_absolute_difference_as_percent_of_the_mean_size": 12.2, "mean_absolute_difference_in_changes_between_members_as_percent_of_their_mean_size": null}, "CCSD(T) on a cluster against r²SCAN+rVV10": {"on_each_member's_sign": {"agree": 2, "disagree": 0}, "on_each_pair's_order": {"agree": 0, "disagree": 0, "too_close_to_tell": 1}, "mean_difference": -0.175, "mean_absolute_difference_as_percent_of_the_mean_size": 14.7, "mean_absolute_difference_in_changes_between_members_as_percent_of_their_mean_size": null}, "RPBE against r²SCAN+rVV10": {"on_each_member's_sign": {"agree": 2, "disagree": 0}, "on_each_pair's_order": {"agree": 0, "disagree": 0, "too_close_to_tell": 1}, "mean_difference": -0.095, "mean_absolute_difference_as_percent_of_the_mean_size": 8.0, "mean_absolute_difference_in_changes_between_members_as_percent_of_their_mean_size": null}}}, {"quantity": "the saddle's energy from the gas, in eV", "methods_and_checks": ["Plane-wave PAW DFT on slabs in the DFT code, with no zero-point terms. A learned potential proposed the structures, r²SCAN+rVV10 converged them, and any other method is a single point on those. Where 17 saddles from the same search were set against experiments, mostly for small molecules on silicon and metals, r²SCAN+rVV10's energy from the gas was off by 0.38 eV on average (70% of their mean size), and too low in 16. Against seven measured activation energies of eliminations from silanes, halodisilanes and germanes in the gas, r²SCAN+rVV10 with zero-point terms was off by 0.18 eV on average (8%), and missed our mark on the changes between like reactions (0.28 eV off, or about 100% of their mean size). On those molecules ωB97M-V (7%) and CCSD(T) (5%) met our marks. The highest step of one atom's removal didn't predict the measured activation energies of eight whole etches of Si and SiO₂, and missed our mark. Three of those, all by halogens or their atoms, had a stage for which no path to a stable product was found, and the other five were off by 0.8 eV on average (about 80%). RPBE has no dispersion term, so can put a state that dispersion binds, as it does a large adsorbed molecule, far too high. The methods' agreement is therefore also counted without it. A value “on a cluster” is a hybrid's on the slab, corrected to the named method on a cluster that is cut from it, and so isn't independent of that hybrid's."], "members": [{"member": "amorphous SiO₂ with 4.1 OH per nm²; site 2; (*O)₂Si(OH)₂; bond to OH", "note": "Its own record lists a doubt.", "r²SCAN+rVV10": -0.83, "CCSD(T) on a cluster": -0.49, "HSE06-D3(BJ)": -0.59, "rev-vdW-DF2": -0.63, "RPBE": 0.2, "ωB97M-V": -0.62}, {"member": "α-quartz SiO₂(0001) with 9.7 geminal silanols per nm²; site 1; (*O)₂Si(OH)₂; bond to OH", "r²SCAN+rVV10": -0.4, "CCSD(T) on a cluster": -0.01, "HSE06-D3(BJ)": -0.2, "rev-vdW-DF2": -0.21, "RPBE": 0.56, "ωB97M-V": -0.14}], "agreement": {"margin": 0.03, "all methods but CCSD(T) on a cluster and RPBE": {"on_each_member's_sign": {"agree": 2, "disagree": 0}, "on_each_pair's_order": {"agree": 1, "disagree": 0}}, "all methods": {"on_each_member's_sign": {"agree": 0, "disagree": 2}, "on_each_pair's_order": {"agree": 1, "disagree": 0}}, "HSE06-D3(BJ) against r²SCAN+rVV10": {"on_each_member's_sign": {"agree": 2, "disagree": 0}, "on_each_pair's_order": {"agree": 1, "disagree": 0}, "mean_difference": 0.22, "mean_absolute_difference_as_percent_of_the_mean_size": 35.8, "mean_absolute_difference_in_changes_between_members_as_percent_of_their_mean_size": 9.3}, "rev-vdW-DF2 against r²SCAN+rVV10": {"on_each_member's_sign": {"agree": 2, "disagree": 0}, "on_each_pair's_order": {"agree": 1, "disagree": 0}, "mean_difference": 0.195, "mean_absolute_difference_as_percent_of_the_mean_size": 31.7, "mean_absolute_difference_in_changes_between_members_as_percent_of_their_mean_size": 2.3}, "ωB97M-V against r²SCAN+rVV10": {"on_each_member's_sign": {"agree": 2, "disagree": 0}, "on_each_pair's_order": {"agree": 1, "disagree": 0}, "mean_difference": 0.235, "mean_absolute_difference_as_percent_of_the_mean_size": 38.2, "mean_absolute_difference_in_changes_between_members_as_percent_of_their_mean_size": 11.6}, "CCSD(T) on a cluster against r²SCAN+rVV10": {"on_each_member's_sign": {"agree": 1, "disagree": 0, "too_close_to_tell": 1}, "on_each_pair's_order": {"agree": 1, "disagree": 0}, "mean_difference": 0.365, "mean_absolute_difference_as_percent_of_the_mean_size": 59.3, "mean_absolute_difference_in_changes_between_members_as_percent_of_their_mean_size": 11.6}, "RPBE against r²SCAN+rVV10": {"on_each_member's_sign": {"agree": 0, "disagree": 2}, "on_each_pair's_order": {"agree": 1, "disagree": 0}, "mean_difference": 0.995, "mean_absolute_difference_as_percent_of_the_mean_size": 161.8, "mean_absolute_difference_in_changes_between_members_as_percent_of_their_mean_size": 16.3}}}, {"quantity": "the adsorption energy, in eV", "methods_and_checks": ["Plane-wave PAW DFT on slabs in the DFT code, with no zero-point terms. A learned potential proposed the structures, r²SCAN+rVV10 converged them, and any other method is a single point on those. Where 17 saddles from the same search were set against experiments, mostly for small molecules on silicon and metals, r²SCAN+rVV10's energy from the gas was off by 0.38 eV on average (70% of their mean size), and too low in 16. Against seven measured activation energies of eliminations from silanes, halodisilanes and germanes in the gas, r²SCAN+rVV10 with zero-point terms was off by 0.18 eV on average (8%), and missed our mark on the changes between like reactions (0.28 eV off, or about 100% of their mean size). On those molecules ωB97M-V (7%) and CCSD(T) (5%) met our marks. The highest step of one atom's removal didn't predict the measured activation energies of eight whole etches of Si and SiO₂, and missed our mark. Three of those, all by halogens or their atoms, had a stage for which no path to a stable product was found, and the other five were off by 0.8 eV on average (about 80%). RPBE has no dispersion term, so can put a state that dispersion binds, as it does a large adsorbed molecule, far too high. The methods' agreement is therefore also counted without it. A value “on a cluster” is a hybrid's on the slab, corrected to the named method on a cluster that is cut from it, and so isn't independent of that hybrid's."], "members": [{"member": "amorphous SiO₂ with 4.1 OH per nm²; site 2; (*O)₂Si(OH)₂; bond to OH", "note": "Its own record lists a doubt.", "r²SCAN+rVV10": -1.41, "CCSD(T) on a cluster": -1.23, "HSE06-D3(BJ)": -1.36, "rev-vdW-DF2": -1.37, "RPBE": -0.85, "ωB97M-V": -1.28}, {"member": "α-quartz SiO₂(0001) with 9.7 geminal silanols per nm²; site 1; (*O)₂Si(OH)₂; bond to OH", "r²SCAN+rVV10": -1.08, "CCSD(T) on a cluster": -0.89, "HSE06-D3(BJ)": -1.01, "rev-vdW-DF2": -1.0, "RPBE": -0.57, "ωB97M-V": -0.92}], "agreement": {"margin": 0.03, "all methods but CCSD(T) on a cluster and RPBE": {"on_each_member's_sign": {"agree": 2, "disagree": 0}, "on_each_pair's_order": {"agree": 1, "disagree": 0}}, "all methods": {"on_each_member's_sign": {"agree": 2, "disagree": 0}, "on_each_pair's_order": {"agree": 1, "disagree": 0}}, "HSE06-D3(BJ) against r²SCAN+rVV10": {"on_each_member's_sign": {"agree": 2, "disagree": 0}, "on_each_pair's_order": {"agree": 1, "disagree": 0}, "mean_difference": 0.06, "mean_absolute_difference_as_percent_of_the_mean_size": 4.8, "mean_absolute_difference_in_changes_between_members_as_percent_of_their_mean_size": 6.1}, "rev-vdW-DF2 against r²SCAN+rVV10": {"on_each_member's_sign": {"agree": 2, "disagree": 0}, "on_each_pair's_order": {"agree": 1, "disagree": 0}, "mean_difference": 0.06, "mean_absolute_difference_as_percent_of_the_mean_size": 4.8, "mean_absolute_difference_in_changes_between_members_as_percent_of_their_mean_size": 12.1}, "ωB97M-V against r²SCAN+rVV10": {"on_each_member's_sign": {"agree": 2, "disagree": 0}, "on_each_pair's_order": {"agree": 1, "disagree": 0}, "mean_difference": 0.145, "mean_absolute_difference_as_percent_of_the_mean_size": 11.6, "mean_absolute_difference_in_changes_between_members_as_percent_of_their_mean_size": 9.1}, "CCSD(T) on a cluster against r²SCAN+rVV10": {"on_each_member's_sign": {"agree": 2, "disagree": 0}, "on_each_pair's_order": {"agree": 1, "disagree": 0}, "mean_difference": 0.185, "mean_absolute_difference_as_percent_of_the_mean_size": 14.9, "mean_absolute_difference_in_changes_between_members_as_percent_of_their_mean_size": 3.0}, "RPBE against r²SCAN+rVV10": {"on_each_member's_sign": {"agree": 2, "disagree": 0}, "on_each_pair's_order": {"agree": 1, "disagree": 0}, "mean_difference": 0.535, "mean_absolute_difference_as_percent_of_the_mean_size": 43.0, "mean_absolute_difference_in_changes_between_members_as_percent_of_their_mean_size": 15.2}}}, {"quantity": "the reaction energy, in eV", "methods_and_checks": ["Plane-wave PAW DFT on slabs in the DFT code, with no zero-point terms. A learned potential proposed the structures, r²SCAN+rVV10 converged them, and any other method is a single point on those. Where 17 saddles from the same search were set against experiments, mostly for small molecules on silicon and metals, r²SCAN+rVV10's energy from the gas was off by 0.38 eV on average (70% of their mean size), and too low in 16. Against seven measured activation energies of eliminations from silanes, halodisilanes and germanes in the gas, r²SCAN+rVV10 with zero-point terms was off by 0.18 eV on average (8%), and missed our mark on the changes between like reactions (0.28 eV off, or about 100% of their mean size). On those molecules ωB97M-V (7%) and CCSD(T) (5%) met our marks. The highest step of one atom's removal didn't predict the measured activation energies of eight whole etches of Si and SiO₂, and missed our mark. Three of those, all by halogens or their atoms, had a stage for which no path to a stable product was found, and the other five were off by 0.8 eV on average (about 80%). RPBE has no dispersion term, so can put a state that dispersion binds, as it does a large adsorbed molecule, far too high. The methods' agreement is therefore also counted without it. A value “on a cluster” is a hybrid's on the slab, corrected to the named method on a cluster that is cut from it, and so isn't independent of that hybrid's."], "members": [{"member": "amorphous SiO₂ with 4.1 OH per nm²; site 2; (*O)₂Si(OH)₂; bond to OH", "note": "Its own record lists a doubt. It's to the lowest product found. The path's own is -0.24 eV in r²SCAN+rVV10.", "r²SCAN+rVV10": -0.31, "CCSD(T) on a cluster": -0.3, "HSE06-D3(BJ)": -0.27, "rev-vdW-DF2": -0.27, "RPBE": -0.41, "ωB97M-V": -0.29}, {"member": "α-quartz SiO₂(0001) with 9.7 geminal silanols per nm²; site 1; (*O)₂Si(OH)₂; bond to OH", "r²SCAN+rVV10": -0.12, "CCSD(T) on a cluster": -0.1, "HSE06-D3(BJ)": -0.07, "rev-vdW-DF2": -0.07, "RPBE": -0.2, "ωB97M-V": -0.09}], "agreement": {"margin": 0.03, "all methods but CCSD(T) on a cluster and RPBE": {"on_each_member's_sign": {"agree": 2, "disagree": 0}, "on_each_pair's_order": {"agree": 1, "disagree": 0}}, "all methods": {"on_each_member's_sign": {"agree": 2, "disagree": 0}, "on_each_pair's_order": {"agree": 1, "disagree": 0}}, "HSE06-D3(BJ) against r²SCAN+rVV10": {"on_each_member's_sign": {"agree": 2, "disagree": 0}, "on_each_pair's_order": {"agree": 1, "disagree": 0}, "mean_difference": 0.045, "mean_absolute_difference_as_percent_of_the_mean_size": 20.9, "mean_absolute_difference_in_changes_between_members_as_percent_of_their_mean_size": 5.3}, "rev-vdW-DF2 against r²SCAN+rVV10": {"on_each_member's_sign": {"agree": 2, "disagree": 0}, "on_each_pair's_order": {"agree": 1, "disagree": 0}, "mean_difference": 0.045, "mean_absolute_difference_as_percent_of_the_mean_size": 20.9, "mean_absolute_difference_in_changes_between_members_as_percent_of_their_mean_size": 5.3}, "ωB97M-V against r²SCAN+rVV10": {"on_each_member's_sign": {"agree": 2, "disagree": 0}, "on_each_pair's_order": {"agree": 1, "disagree": 0}, "mean_difference": 0.025, "mean_absolute_difference_as_percent_of_the_mean_size": 11.6, "mean_absolute_difference_in_changes_between_members_as_percent_of_their_mean_size": 5.3}, "CCSD(T) on a cluster against r²SCAN+rVV10": {"on_each_member's_sign": {"agree": 2, "disagree": 0}, "on_each_pair's_order": {"agree": 1, "disagree": 0}, "mean_difference": 0.015, "mean_absolute_difference_as_percent_of_the_mean_size": 7.0, "mean_absolute_difference_in_changes_between_members_as_percent_of_their_mean_size": 5.3}, "RPBE against r²SCAN+rVV10": {"on_each_member's_sign": {"agree": 2, "disagree": 0}, "on_each_pair's_order": {"agree": 1, "disagree": 0}, "mean_difference": -0.09, "mean_absolute_difference_as_percent_of_the_mean_size": 41.9, "mean_absolute_difference_in_changes_between_members_as_percent_of_their_mean_size": 10.5}}}]}